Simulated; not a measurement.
{"formula": "Ba2NBr", "space_group": "R-3m", "property": "lattice thermal conductivity", "of": {"temperature_K": 600}, "method": {"name": "the phonons' Boltzmann equation with three-phonon, four-phonon and isotope scattering, and wave-like tunnelling between branches, on forces from r²SCAN+rVV10", "program": "The DFT code, phono3py 4.13 and FourPhonon 1.3, with our own scripts for the force constants", "known_error": "In our tests near 300 K, some in PBEsol, crystals that were too anharmonic for this method or had imaginary modes came out at 0.3 to 4 times the measured value."}, "notes": ["The crystal is taken as perfectly ordered, and any mixing of its elements on one kind of site, as in a solid solution, would usually lower the conductivity, and greatly if their masses differ widely.", "Wavevectors q are in the reciprocal axes of the conventional cell.", "The remaining notes are on the crystal's structure and ground state.", "A real form can lie above another if it is made at high pressure or temperature. DFT can also misrank two forms, as r²SCAN puts rutile above anatase, and hcp Co above bcc.", "The gap in r²SCAN+rVV10 is typically 20 to 30% too narrow, by our tests."], "caution": "Some of these results are doubtful; see the notes after them.", "values": {"conductivity_W_per_m_K": null}, "structure": {"cell": {"a": 4.11, "c": 23.607}, "sites": [["Ba", "6c", 0, 0, 0.2714], ["N", "3a", 0, 0, 0], ["Br", "3b", 0, 0, 0.5]], "relaxed_in": "r²SCAN+rVV10", "starting_structure": "a calculated one from the Materials Project"}, "ground_state": {"method": "r²SCAN+rVV10", "program": "dft", "energy_above_hull_meV_per_atom": 7, "magnetic_order": "none"}, "notes_on_the_results": {"notes": ["The conductivity isn't settled, since at 600 K the calculated widths of its phonons are on average 21.4% of their frequencies, counting none as over 100%, and we trust this perturbation theory only up to 8%. Without four-phonon scattering, whose calculated rates are unsure once they are so high, the mean width would be 11.9%. The fitted force constants give no imaginary phonon.", "The solution itself came to 0.90 W/(m K), as a mean over directions. That and the figures below may be far off, and count as no values. In our tests, crystals that were too anharmonic mostly came out at 0.4 to 0.9 times their measured conductivities, but CuI at 4 times. The force constants were fitted to the forces in 108 randomly displaced supercells, with Born charges found by perturbation theory with r²SCAN.", "By direction, the solution came to 0.95 W/(m K) in the plane of a and b, and 0.80 along c.", "The heat capacity is 1.42 MJ/(m³ K). In displacements as large as classical thermal motion's, the cubic forces are 29% of the harmonic ones. The strongest bonds set that figure, which says little of a loosely held atom. Over all the modes, most of which carry little heat, the phonons' widths are on average 21.4% of their frequencies, and would be 11.9% without four-phonon scattering. Four-phonon collisions make 24% of the scattering of those that carry the heat.", "Half of the heat is carried by phonons below 53 cm⁻¹, and nine tenths below 252, in a spectrum that reaches 411. Half is carried by free paths of over 1.9 nm, in modes that hold 5.9% of the heat capacity. Half is carried by phonons that are faster than 1.8 km/s, and half by those that live longer than 1.3 ps. These medians follow whichever modes still carry the heat, so more scattering can raise them.", "By frequency, in steps of 50 cm⁻¹ from zero, the shares of the heat are 47, 33, 5, 2, 4, 5 and 5%, with 2% above 350. By branch, counted from the lowest at each wavevector, the first 6 carry 21, 22, 22, 5, 4 and 5%, and the other 6 together 22%.", "These are the 8 modes with the largest shares of the heat on this mesh of 3,969 wavevectors, each with its number of equivalent wavevectors, its frequency, speed and lifetime, and their joint share: branch 3 at q = (1/21, 0, 0), ×6, 16 cm⁻¹, 3.6 km/s, 14 ps, 2.7%; branch 3 at q = (0, 0, 1/3), ×2, 19 cm⁻¹, 3.9 km/s, 24 ps, 2.2%; branch 1 at q = (0, 1/21, 1/3), ×6, 12 cm⁻¹, 2.0 km/s, 33 ps, 1.9%; branch 2 at q = (1/21, 0, 1/3), ×6, 13 cm⁻¹, 2.1 km/s, 25 ps, 1.6%; branch 2 at q = (1/21, 0, 0), ×6, 9 cm⁻¹, 2.3 km/s, 17 ps, 1.4%; branch 1 at q = (1/21, 0, 0), ×6, 8 cm⁻¹, 2.0 km/s, 22 ps, 1.3%; branch 3 at q = (0, 1/21, 1/3), ×6, 24 cm⁻¹, 3.6 km/s, 6.7 ps, 1.2%; branch 2 at q = (1/21, 1/21, 1/3), ×12, 18 cm⁻¹, 2.1 km/s, 9.4 ps, 0.9%. The modes nearest Γ also stand for the longer waves that the mesh misses, so their shares, and those of the lowest frequencies, depend on the mesh. The four-phonon rates are sampled at random, so the lifetime and share of a mode that is scattered mostly that way can be far off.", "It would be 25% higher without four-phonon scattering, the same with one isotope of each element, and the same by relaxation times, which treat every collision as resisting the flow. Tunnelling between modes gives 32% of it, or 0.29 W/(m K), which is left out of the shares of the heat above. Our own correction for the longest sound waves, which phono3py's mesh samples poorly, gives 4% of the conductivity. In grains of 100 nm, whose walls scatter every phonon, it is 0.85 W/(m K), or 94% as much. Of the heat in those grains, tunnelling aside, half is carried below 58 cm⁻¹ and nine tenths below 259, and the lowest three branches carry 61%. With the bulk crystal's tunnelling, the conductivity within such a grain is 0.91 W/(m K) along a, 0.91 along b and 0.73 along c. Tunnelling isn't calculated again for the mean values without four-phonon scattering, with one isotope of each element and in grains, but is held at 0.29 W/(m K).", "By the fitted force constants, the lowest optical mode at Γ is 67 cm⁻¹, moving the atoms mostly perpendicular to c, with 100% of its kinetic energy on Ba; and the lowest mode of the waves that double the cell, at q = (0, 0, 3/2), is 32 cm⁻¹, moving the atoms mostly perpendicular to c, with 98% of its kinetic energy on Ba. Under 40 cm⁻¹ the fit can be off by tens of cm⁻¹, and can hide a weak instability.", "At 600 K its phonons are strongly damped. Heat then also shifts their frequencies, which is left out, and can change the value by a third or more.", "A separate calculation of its harmonic spectrum, by frozen waves, found no imaginary mode at its own wavevectors.", "The remaining notes are on the crystal's structure and ground state.", "The crystal lies 7 meV per atom above another structure of this formula, one from our own calculations in space group P-3m1."]}, "run_times": {"this_property": ["Drawing of randomly displaced supercells: 1 s on 4 vCPUs (AMD EPYC).", "r²SCAN+rVV10 single point, 46 runs: from 7 s (24 atoms, 12 k-points) to 24 s (32 atoms, 12 k-points) on 16 vCPUs, summing to 9.2 min.", "r²SCAN+rVV10 single point, 66 runs: from 8 s (16 atoms, 12 k-points) to 28 s (28 atoms, 8 k-points) on 4 vCPUs (AMD EPYC), summing to 18 min.", "r²SCAN DFPT permittivity and Born charges with their ground state (4 atoms, 242 k-points, further k-points of its own for the field's response): 19 s on 4 vCPUs (AMD EPYC).", "phono3py and FourPhonon, phonon Boltzmann transport with three-phonon scattering and randomly sampled four-phonon processes, after a fit of force constants to given forces (4 atoms, 3,969 three-phonon q-points): 4.5 min on 16 vCPUs (AMD EPYC).", "Together these used 4.9 vCPU-hours."]}}